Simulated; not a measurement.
{"formula": "Cr3AlC", "space_group": "Pm-3m", "property": "magnetocrystalline anisotropy and orbital moments", "method": {"name": "r²SCAN with spin–orbit coupling, by second variation with a local stand-in for r²SCAN's exchange–correlation kernel in the spins' response", "program": "dft", "known_error": "We haven't tested its orbital moments against measurements."}, "notes": ["Orbital moments are means over a site's atoms, within atomic spheres, in second variation, and positive where parallel to the atom's spin.", "The finest k-mesh has 686 points, with 47 empty bands and a smearing of 0.1 eV.", "The remaining notes are on the crystal's structure and ground state.", "r²SCAN puts the magnetic metals Cr, Fe and Co too low in energy beside many of their compounds, so one that has been made can seem unstable, most of all where that element is among its competing phases.", "r²SCAN can give a metal moments that are too large, or that the real one lacks, and can choose the wrong order."], "values": {"anisotropy_constant_MJ_per_m3": null, "spin_magnetisation_T": 1.33, "orbital_moments_μB": {"spins along a": {"Cr": -0.004}}}, "structure": {"cell": {"a": 3.945}, "sites": [["Cr", "3c", 0, 0.5, 0.5], ["Al", "1a", 0, 0, 0], ["C", "1b", 0.5, 0.5, 0.5]], "relaxed_in": "r²SCAN", "starting_structure": "a calculated one from the Alexandria database"}, "ground_state": {"method": "r²SCAN", "program": "dft", "energy_above_hull_meV_per_atom": 86, "magnetic_order": "ferromagnetic"}, "notes_on_the_results": {"notes": ["Spin–orbit coupling is added to the collinear state by second variation. In r²SCAN the spin moments within atomic spheres are Cr 1.98, Al −0.18, C −0.22 μB.", "The crystal and its order are cubic, so to second order in the coupling no direction is favoured. The fourth-order constant that is left isn't calculated. In a metal it is usually some hundredths of a MJ/m³, but can be much more where an atom has a large orbital moment."]}, "run_times": {"this_property": ["r²SCAN single point with force-theorem magnetic anisotropy (5 atoms, 686 k-points, spin-polarised): 15 s on 4 vCPUs (AMD EPYC)."]}}